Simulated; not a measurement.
{"formula": "Ac2CuO4", "space_group": "I4/mmm", "property": "magnetic ordering temperature, exchange couplings and magnons", "method": {"name": "r²SCAN linear response, with a classical Monte Carlo", "program": "The DFT code and UppASD 6.0.2"}, "notes": ["The spins are turned slightly, with all the electrons free to relax, and the energy is mapped on E = −Σ J e·e over pairs of unit vectors, so a positive J favours parallel spins.", "The response leaves out the U with which the crystal was relaxed.", "The Curie–Weiss temperature is much rougher than an ordering temperature, and can have the wrong sign where couplings compete.", "A coupling's neighbours are the number of such pairs that an atom of its first site has, on average.", "With the same couplings, quantum spins S would have mean-field and Curie–Weiss temperatures (S + 1)/S times as large as these classical ones.", "The values leave out spin–orbit coupling.", "The remaining notes are on the crystal's structure and ground state.", "In our tests on ten oxides and oxychlorides of divalent Cu, the gap in r²SCAN with a U missed measured ones by 0.4 eV on average, and was from 1.0 too narrow to 0.4 too wide.", "r²SCAN+U can choose the wrong magnetic order, or give one to a crystal that really has none."], "caution": "Some of these results are doubtful; see the notes after them.", "values": {"neel_temperature_K": 243, "mean_field_temperature_K": 464, "curie_weiss_temperature_K": -241, "model_keeps_the_order": true, "magnon_bandwidth_meV": 466, "fastest_magnon_speed_km_per_s": 160, "mean_spins_with_what_they_induce_μB": {"Cu": 0.67}, "chief_couplings": [{"pair": "Cu–Cu", "distance_Å": 3.85, "neighbours": 4, "spins": "opposed", "J_meV": -20.7}, {"pair": "Cu–Cu", "distance_Å": 5.45, "neighbours": 4, "spins": "parallel", "J_meV": 8.0}, {"pair": "Cu–Cu", "distance_Å": 7.7, "neighbours": 4, "spins": "parallel", "J_meV": -1.1}, {"pair": "Cu–Cu", "distance_Å": 8.61, "neighbours": 8, "spins": "opposed", "J_meV": -1.2}]}, "structure": {"cell": {"a": 3.852, "c": 13.794}, "sites": [["Cu", "2a", 0, 0, 0], ["Ac", "4e", 0, 0, 0.362], ["O", "4c", 0, 0.5, 0], ["O", "4e", 0, 0, 0.1816]], "relaxed_in": "r²SCAN+U (U = 3 eV on Cu)", "starting_structure": "a calculated one from the Alexandria database"}, "ground_state": {"method": "r²SCAN+U", "program": "dft", "energy_above_hull_meV_per_atom": 0, "magnetic_order": "antiferromagnetic"}, "notes_on_the_results": {"notes": ["In this calculation it is an insulator.", "All of one atom's couplings add up to: Cu +120 meV. In such a sum each counts as positive where it favours this order. The model fades them out between 7 and 14 Å, and each sum is of the faded ones, though the chief couplings are given whole. In the model, parallel spins lie 91 meV per spin above this order, with the structure held.", "In the model this order is stable against every small turn, so no spiral, canting or other order lies lower.", "In one direction its order has next to no stiffness, since its layers or chains are hardly coupled or since couplings cancel, and a lone layer or chain of such spins never quite orders. So the Monte Carlo's figure is only an estimate: the temperature at which the order spreads across the finite sample that was simulated, or across one of its layers. Whether and where the real crystal orders would depend on its anisotropy and on quantum fluctuations, which are left out.", "The magnons are from linear spin-wave theory without anisotropy. The long waves' speed in the slowest direction couldn't be settled.", "The response is on a k-mesh of 162 points, with a smearing of 0.05 eV.", "On Cu, r²SCAN's magnons are probably too high, as Sr₂CuO₂Cl₂'s are by nearly half."]}, "run_times": {"this_property": ["r²SCAN single point (14 atoms, 72 k-points, spin-polarised, light settings): 53 s on 4 vCPUs (Intel Xeon).", "r²SCAN single point with exchange couplings (14 atoms, 162 k-points, spin-polarised): 63 s on 16 vCPUs (Intel Xeon).", "UppASD, classical Heisenberg Monte Carlo temperature scan with the model's ground state and spin waves (2 spins and 110 couplings per cell, supercells of some thousands of spins): 3.3 min on 2 vCPUs (AMD EPYC).", "Together these used 27 vCPU-minutes."]}}